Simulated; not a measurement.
{"formula": "NbW3Mo2", "space_group": "Imma", "property": "Bader charges", "method": {"name": "r²SCAN, with Bader's analysis of the density", "program": "our DFT code", "known_error": "In our tests on over 100 crystals, our DFT code's and VASP's mean charges of an element differed by 0.01 e in the median, and by about 0.3 e at most, in perchlorates, where our DFT code's match a calculation with all the electrons."}, "notes": ["A Bader charge is not an oxidation state: in a salt it's usually smaller, and in an alloy it also counts how the atoms share the space.", "Our own script averages the atoms' charges, and gives any maximum of the density on a bond between two like atoms of a non-metal or metalloid to those atoms.", "Electrons between the atoms, as in an electride, count as an atom's unless the density has a maximum there.", "The values leave out spin–orbit coupling."], "values": {"mean_charges_e": {"Nb": 0.74, "W": -0.17, "Mo": -0.11}, "mean_basin_volumes_Å3": {"Nb": 14.1, "W": 16.9, "Mo": 16.0}}, "structure": {"cell": {"a": 4.487, "b": 9.555, "c": 9.017}, "sites": [["Nb", "4e", 0, 0.25, 0.1246], ["W", "4e", 0, 0.25, 0.6256], ["W", "8h", 0, 0.0827, 0.8729], ["Mo", "8h", 0, 0.0807, 0.377]], "relaxed_in": "r²SCAN", "starting_structure": "a calculated one from the Alexandria database"}, "ground_state": {"method": "r²SCAN", "program": "our DFT code", "energy_above_hull_meV_per_atom": 9, "magnetic_order": "none"}, "run_times": {"this_property": ["Our DFT code, r²SCAN single point with Bader charges (12 atoms, 540 k-points): 21 s on 16 vCPUs (AMD EPYC)."]}}